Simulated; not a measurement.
{"formula": "Ba2Sr(BO3)2", "space_group": "R-3m", "property": "orbital make-up of the electronic states", "method": {"name": "r²SCAN, with Löwdin's projections of the states", "program": "our DFT code", "known_error": "In our tests on 61 crystals, our DFT code and VASP agreed within 0.05 eV on a centre and 1 point on a share nine times in ten, but another choice of orbitals often changes a share by 10 to 60% of itself, and typically moves a centre by 0.1 eV, or by 0.3 for an early metal's d and 0.7 for a metal's p."}, "notes": ["Our DFT code projects the states on free atoms' orbitals, made orthogonal by Löwdin's method, and our own script averages over energy, so counts and shares are approximate.", "A shell's centre is the mean energy of the middle 80% of its filled states, over all its element's atoms, and its marks are the means around their 10% and 90% points. Its count includes its share of the bonds, so a formally empty shell has one too.", "What a shell has below the lowest energy that is counted, as in the 2s bands of N, O and F, is left out, so its count can be short.", "Energies are from the valence-band top, and states are counted down to −12 eV, or −17 for Ba 5p. A shell may have gaps between its marks, so its centre is a mean and needn't be a level. Weight in a distant band can pull a mark far out, and the centre too.", "The shares of the highest filled and the lowest empty state are means over any states that are degenerate with them. Those within 0.3 eV can differ, since a flatter band nearby can outweigh that state.", "The empty d shells of Ba and Sr are projected on for the shares, and not for the counts.", "The d shells of Ba and Sr are wide enough to take in part of the neighbours' states, so their weight in the filled states can be too high.", "These states are calculated without spin–orbit coupling, which would split Ba 5p.", "The remaining notes are on the crystal's structure and ground state.", "The gap in r²SCAN is typically 20 to 30% too narrow, by our tests."], "caution": "Some of these results are doubtful; see the notes after them.", "values": {"filled_shells": {"Ba 5p": {"electrons_per_atom": 5.9, "centre_eV": -11.11, "lower_mark_eV": -11.5, "upper_mark_eV": -10.2}, "B 2p": {"electrons_per_atom": 1.1, "centre_eV": -3.94, "lower_mark_eV": -4.6, "upper_mark_eV": -2.9}, "O 2p": {"electrons_per_atom": 5.2, "centre_eV": -2.3, "lower_mark_eV": -4.9, "upper_mark_eV": -0.7}}, "shares_within_0.3_eV_of_the_valence_band_top_percent": {"O 2p": 96, "Ba 5d": 2, "the rest": 2}, "shares_within_0.3_eV_of_the_conduction_band_bottom_percent": {"Sr 4d": 14, "Ba 5d": 13, "O 2p": 5, "the rest": 67}, "shares_of_the_highest_filled_state_percent": {"O 2p": 99, "the rest": 1}, "shares_of_the_lowest_empty_state_percent": {"Sr 4d": 14, "Ba 5d": 11, "O 2p": 4, "the rest": 72}}, "structure": {"cell": {"a": 5.517, "c": 18.761}, "sites": [["Ba", "6c", 0, 0, 0.2111], ["Sr", "3a", 0, 0, 0], ["B", "6c", 0, 0, 0.4231], ["O", "18h", 0.1449, 0.8551, 0.5771]], "relaxed_in": "r²SCAN", "starting_structure": "a calculated one from the Open Quantum Materials Database"}, "ground_state": {"method": "r²SCAN", "program": "our DFT code", "energy_above_hull_meV_per_atom": 7, "magnetic_order": "none"}, "notes_on_the_results": {"notes": ["The highest energy at which Ba 5p holds most of the states is −10.49 eV, and the next band begins 4.50 eV above that.", "The rest of the states lies in shells that aren't named, such as most elements' outer s, or in no orbital, as between the atoms. At the conduction-band bottom it is so large that the named shells are a poor description. Most metals' empty p shells aren't projected on, so their neighbours' counts and shares take in part of that weight.", "The remaining notes are on the crystal's structure and ground state.", "The crystal lies 7 meV per atom above another structure of this formula, one from OQMD in space group C2/m."]}, "run_times": {"this_property": ["Our DFT code, r²SCAN single point with density of states, 2 runs (11 atoms, 6×6×6 k-mesh, 12×12×12 k-mesh for the density of states): 11 to 13 s each on 16 vCPUs (AMD EPYC).", "Of these, the runs added for the analysis of the shells (methods run: r²SCAN) used 2.9 vCPU-minutes.", "Of these, the runs added for the analysis of the band edges (methods run: r²SCAN) used 3.5 vCPU-minutes.", "A calculation may also rest on runs that weren't added for it."]}}